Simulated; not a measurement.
{"title": "Diffusion of In through WC, by C vacancies", "series": ["Guests in WC, on the C site", "In in conducting carbides, on a non-metal's site"], "method": "Plane-wave PAW DFT in our DFT code, in a neutral periodic cell of the ideal crystal, of fixed size, at 0 K, with no zero-point energy or spin–orbit coupling. The learned potential PET-OMat-S 1.0 proposed starting structures, and gives none of the values. r²SCAN relaxed them with quicker settings: a 2×2×2 k-mesh, a smearing of 0.2 eV, coarser grids, larger cores for a host's late metals, and plane waves that fade out around 390 eV. r²SCAN's energies are single points at those structures, on a 6×6×6 mesh (interpolated from a coarser one) with that cutoff at 390 eV and a search for lower electronic and magnetic states, and are extrapolated from a smearing of 0.1 eV to none. PBEsol, RPBE and optB86b-vdW gave single points on the coarse mesh, with spin only where r²SCAN has moments and with those structures stretched to each one's own lattice, and take r²SCAN's correction for the mesh.", "search": "The potential found 8 forms and tried 53 paths between them. r²SCAN then made 14 relaxations, screened the saddles that could matter by single points, and made 10 climbing-image elastic bands, from bent starts. No saddle's vibrations were calculated. The search allows one vacancy, within 5.2 Å of the guest, and at most one host atom on a wrong site, so it leaves out clusters of vacancies. This is diffusion through the perfect lattice, while in a real film grain boundaries are often much faster.", "definitions": "The migration barrier is the highest saddle of the lowest path found on which the guest can travel without end, over the defect's lowest form. The pair has to travel as a whole, so the vacancy must also get round the guest, or leave it and come back. A binding energy is positive where the two attract. The activation energies are the highest saddle over the lone guest on its site, with and without the cost of making the vacancy, and hold at low temperature while few guests are paired. But where a vacancy costs less than the binding energy, most guests on these sites are paired in equilibrium, so the one with equilibrium vacancies counts from the pair, and equals the migration barrier. Clusters aren't allowed for. A guest that prefers another sort of site has to pay that difference too. A removed host atom goes to a reservoir at either of two limits. Each is where the host meets that pure element (body-centred cubic W; diamond) or, if that comes first, where the other element's vacancies cost nothing. Each method has its own limits, which are named as in r²SCAN. These are outer bounds, which ignore antisites, the host's other compounds and any that the guest would form. A relaxation volume is by how much the defect would swell the crystal at a fixed shape (which the bulk modulus also assumes), and directions are on the conventional cell's three axes.", "known_errors": "Against measurements, the main method's activation energies with equilibrium vacancies, taken at a pure element's chemical potential or midway between the two and not at these records' narrower limits, were 51% off on average (2.25 eV, and at worst 101% too high, for Mo in MoSi₂) for 10 cases in TiC, ZrC, NbC, NiAl, MoSi₂, TiSi₂, CoSi₂ and TiN, and 9 were too high. That misses our mark for the values. The other functionals erred alike. The cell's size and the search's limits explain a part. The rest, which wasn't tested, is probably that real samples are off stoichiometry, and diffuse by clusters of defects or along boundaries. So diffusion in a real film may be many decades faster. The barrier wasn't checked apart from the other terms. In tests, a final mesh 1.6 times as dense moved 9 barriers by 0.01 eV on average (0.4% of their size, and 0.03 eV at most), and 21 vacancies' formation energies by 0.03 eV on average (1.4% of their size, and 0.13 eV at most). Cells of twice the size moved 14 barriers by 0.09 eV on average (3.0% of their size, and 0.39 eV at most), and 12 vacancies' formation energies by 0.07 eV on average (2.3% of their size, and 0.29 eV at most). VASP in our DFT code's place moved 7 barriers by 0.01 eV on average (0.3% of their size, and 0.02 eV at most), and 4 vacancies' formation energies by 0.01 eV on average (0.3% of their size, and 0.02 eV at most). The search can miss a lower path or form. Of 53 routes that a test searched again, twice as hard and with other potentials, 4 ended with a saddle or a resting form over 0.1 eV lower, and 2 with one that much higher, by up to 23% of the barrier. Binding energies are less sure in proportion. The denser mesh moved 7 of them by 0.03 eV on average (9% of their size, and 0.06 eV at most), and the larger cells moved 10 by 0.04 eV (10%, and 0.14 eV at most).", "doubts": ["Some of these results are doubtful; see the notes after them."], "host": {"name": "WC", "structure": "WC type", "space_group": "P-6m2 (187)", "r²SCAN lattice constants, Å": [2.913, 2.913, 2.836], "r²SCAN bulk modulus, GPa": 404, "supercell": "128 sites, at least 11.34 Å from their images", "formation energy, eV per atom": {"r²SCAN": -0.23, "PBEsol": -0.25, "RPBE": -0.2, "optB86b-vdW": -0.25}, "r²SCAN mean Bader charges, e": {"W": 1.49, "C": -1.49}, "r²SCAN chemical potentials, in eV from the pure elements'": {"W-rich": {"W": 0.0, "C": -0.46}, "C-rich": {"W": -0.46, "C": 0.0}}}, "values": {"migration barrier, eV": {"r²SCAN": 3.4, "PBEsol": 3.19, "RPBE": 3.1, "optB86b-vdW": 3.17}, "vacancy's formation energy, eV": {"against pure C": {"r²SCAN": 2.64, "PBEsol": 2.65, "RPBE": 2.4, "optB86b-vdW": 2.65}, "W-rich": {"r²SCAN": 2.17, "PBEsol": 2.16, "RPBE": 2.0, "optB86b-vdW": 2.16}, "C-rich": {"r²SCAN": 2.64, "PBEsol": 2.65, "RPBE": 2.4, "optB86b-vdW": 2.65}}, "activation energy with equilibrium vacancies, eV": {"W-rich": {"r²SCAN": 5.03, "PBEsol": 4.81, "RPBE": 4.58, "optB86b-vdW": 4.78}, "C-rich": {"r²SCAN": 5.49, "PBEsol": 5.3, "RPBE": 4.98, "optB86b-vdW": 5.28}}, "binding energy of the lowest pair, eV": {"r²SCAN": 0.54, "PBEsol": 0.55, "RPBE": 0.52, "optB86b-vdW": 0.54}, "activation energy at a fixed concentration of vacancies, eV": {"r²SCAN": 2.85, "PBEsol": 2.65, "RPBE": 2.58, "optB86b-vdW": 2.63}, "r²SCAN binding energy of a pair 5.05 Å apart, partly with the quicker settings, eV": 0.12, "the path's highest hop that moves the guest": {"in which": "the guest moves 2.67 Å", "its top over the lowest pair, eV": {"r²SCAN": 2.31, "PBEsol": 2.34, "RPBE": 2.21, "optB86b-vdW": 2.3}}, "directions": "That barrier is for travel within the (0 0 1) plane or any equivalent. A vacancy that goes further than 5.2 Å from the guest wasn't tried, and might open more directions at that barrier.", "migration barrier in all three dimensions (an upper bound), eV": {"r²SCAN": 5.12, "PBEsol": 5.23, "RPBE": 4.79, "optB86b-vdW": 5.05}, "agreement": "r²SCAN, PBEsol, RPBE and optB86b-vdW put the migration barrier from 3.10 to 3.40 eV, a spread of 9% of r²SCAN's value."}, "rates": {"about": "Each is log₁₀ of a rate in s⁻¹, as ν exp(−E/kT) with that functional's energy. ν is 12 THz, the frequency in a sine-shaped well of the limiting hop's r²SCAN height, length and mass. That leaves out the entropy and the number of equivalent hops, which can add two or more decades, and an error of 0.1 eV is 0.75 decades at 400 °C.", "one pair's passages over the highest saddle": {"100 °C": {"r²SCAN": -32.8, "PBEsol": -30.0, "RPBE": -28.8, "optB86b-vdW": -29.8}, "400 °C": {"r²SCAN": -12.3, "PBEsol": -10.8, "RPBE": -10.2, "optB86b-vdW": -10.7}, "800 °C": {"r²SCAN": -2.9, "PBEsol": -1.9, "RPBE": -1.5, "optB86b-vdW": -1.8}}}, "the lowest form, in r²SCAN": {"form": "The guest is on a site of C, 0.12 Å from its centre. Empty site: C (2.8 Å from the guest).", "guest's nearest atoms' distances, Å": {"W": [2.4, 2.4, 2.43, 2.43, 2.45, 2.45], "C": [2.83, 2.86, 2.86, 2.91, 2.95, 3.02, 3.05]}, "guest's Bader charge, e": -0.18, "guest's Bader volume, Å³": 13.9, "guest's moment, μB": 0.0, "relaxation volume, Å³": 17.2, "atoms around the guest (x y z from it, Å)": "W 1.51 0.93 -1.61; W 1.51 0.93 1.61; W -0.12 -1.87 -1.54; W -0.12 -1.87 1.54; W -1.70 0.87 -1.53; W -1.70 0.87 1.53; C 1.39 2.47 0.00; C -0.11 -0.03 -2.86; C -0.11 -0.03 2.86; C 1.34 -2.58 0.00; C -1.59 2.48 0.00; C -1.57 -2.58 0.00; C -3.05 -0.01 0.00"}, "the highest saddle, in r²SCAN": {"on a hop in which": "an atom of C moves 2.94 Å", "that atom's nearest atoms' distances, Å": {"W": [2.06, 2.07, 2.3, 2.3, 2.53, 2.53], "In": [2.09]}, "guest's nearest atoms' distances, Å": {"C": [2.09], "W": [2.36, 2.36, 2.47, 2.47, 2.5, 2.5]}, "guest's Bader charge, e": 0.1, "guest's Bader volume, Å³": 12.6, "guest's moment, μB": 0.0, "relaxation volume, Å³": 18.6, "atoms around the guest (x y z from it, Å)": "C 1.90 -0.86 0.00; W -1.50 0.93 -1.56; W -1.50 0.93 1.57; W 0.20 -1.93 -1.53; W 0.20 -1.93 1.54; W 1.79 0.86 1.53; W 1.80 0.86 -1.52; C -2.82 0.00 0.00; C 0.17 -0.04 -2.85; C 0.17 -0.04 2.85; C -1.36 2.53 0.00; C -1.26 -2.59 0.00; C 1.65 2.46 0.00"}, "path": {"about": "Energies here are r²SCAN's with the quicker settings, over form A, which is the lowest with the final ones. These hops can be repeated without end, and each round advances the guest by 2.52 Å along [1 -1 0] on average.", "forms": {"A": {"energy, eV": 0.0, "form": "The guest is on a site of C, 0.12 Å from its centre. Empty site: C (2.8 Å from the guest)."}, "B": {"energy, eV": 2.73, "form": "The guest is on a site of C, 0.28 Å from its centre. Empty or shared sites: C (2.7 Å from the guest), C (2.7 Å from the guest). An atom of C (3.2 Å from the guest) lies off the sites, 1.55 Å from an atom of C."}}, "hops": [{"from": "A", "to": "B", "in which": "an atom of C moves 1.69 Å", "top, eV": 3.07}, {"from": "B", "to": "A", "in which": "an atom of C moves 1.69 Å", "top, eV": 3.07}, {"from": "A", "to": "A", "in which": "an atom of C moves 2.94 Å", "top, eV": 3.26}, {"from": "A", "to": "A", "in which": "the guest moves 2.67 Å", "top, eV": 2.18}]}, "notes_on_the_results": {"doubts": ["A host atom's hop limits the path, and atoms can take wrong sites well under its top. Cycles with two host atoms on wrong sites weren't tried, so the barrier is an upper bound."]}, "run_times": ["r²SCAN relaxation of the perfect supercell, in our DFT code (128 atoms): 47 s on 16 vCPUs (AMD EPYC).", "r²SCAN single points at the full cutoff, on the fine mesh with a search for lower electronic states, and on the coarse mesh, in our DFT code, 2 runs (127 to 128 atoms): 577 to 695 s each on 16 vCPUs (AMD EPYC).", "single points in PBEsol, RPBE, optB86b-vdW, in our DFT code, 2 runs (127 to 128 atoms): 85 to 96 s each on 8 vCPUs (AMD EPYC).", "relaxations of a reference crystal or molecule in each functional, in our DFT code, 8 runs (1 to 8 atoms): 4 to 25 s each on 8 vCPUs (AMD EPYC).", "a search for forms and paths with the learned potential PET-OMat-S 1.0, which only proposes structures (127 atoms): 480 s on 8 vCPUs (Intel Xeon).", "a stretch of the search for the lowest path, which is many r²SCAN relaxations and elastic bands, in our DFT code (127 atoms): 216 s on one H100.", "r²SCAN single points at the full cutoff, on the fine mesh with a search for lower electronic states, and on the coarse mesh, in our DFT code, 6 runs (127 to 128 atoms): 28 to 44 s each on one H100.", "single points in PBEsol, RPBE, optB86b-vdW, in our DFT code, 2 runs (127 to 128 atoms): 15 to 55 s each on one H100.", "a search for single sites' forms with the learned potential PET-OMat-S 1.0, which only proposes structures, 2 runs (127 to 128 atoms): 58 to 397 s each on 4 vCPUs (AMD EPYC, Intel Xeon).", "r²SCAN relaxations of one site, in our DFT code, 2 runs (127 to 128 atoms): 54 to 77 s each on 8 vCPUs (AMD EPYC)."]}